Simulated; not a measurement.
{"property": "binding of a point defect to a dislocation", "host": "Ge", "host_structure": "diamond-cubic", "dislocation": "Lomer edge dislocation", "burgers_vector": "1/2⟨110⟩, 4.02 Å long", "line": "⟨110⟩", "glide_plane": "{001}", "form": "5/7 ring (rings as seen along the line)", "defect": "interstitial Ge", "series": ["Interstitials at the Lomer edge dislocation in Ge, by defect", "Interstitial Ge at the dislocations of Ge, by dislocation", "Interstitial Ge at the Lomer edge dislocation in diamond-cubic elements, by host"], "definition": "The defect's energy in the perfect crystal less that at its best place found at the core, each over the same cell without it, so that a positive value means attraction. The defect is defined by the atoms added and removed, and may take any shape. The main value has the Fermi level 12% of the way up each method's own gap, which is about as near to the middle as the clean cores stay neutral in HSE06, and on each side the charge that HSE06 makes stable there, among those found. The cores' own bands keep their filling.", "cell": "A periodic cell of 560 atoms, 16.1 Å long along the line, has two straight dislocations of opposite sign. Each lies 20 Å from the nearest other, and the cell was strained to cancel its mean stress, except along the line. One dislocation takes the defect.", "method": "Plane-wave PAW DFT in our DFT code, at 0 K, with no vibrations or spin–orbit coupling. Every run has a cutoff of 330 eV (the middle of its fade, and below the program's default for many elements), with our DFT code's larger frozen core for Ge, and Gaussian smearing of 0.01 eV. r²SCAN relaxed the structures, at its own lattice. The values in HSE06 and a dielectric-dependent r²SCAN hybrid (5.6% exact exchange, which is 1/ε∞ in r²SCAN) are single points on those. Each supercell's energy follows our DFT code's search for lower electronic states, magnetic ones included. The reference is a perfect supercell of 576 atoms with the same length along the line. Forces are under 0.02 eV/Å, at the k-point (¼, ¼, ¼). Charged cells have Kumagai and Oba's correction, with r²SCAN's static permittivity (a mean of 17.7), and the two cells are aligned by the potential at the atoms farthest from the cores. A charge counts only where our own test finds its carriers bound to the defect, and not spread through the cell or along a core. A carrier that only a hybrid's own relaxation would trap is missed.", "search": "At the core the learned potential PET-MAD made 96 relaxations, from unlike hollows and other places and from random leaps. At each charge of the main search another learned potential relaxed 76 starts. DFT relaxed 9 structures: the lowest of those, and at other charges its own lowest. The perfect crystal was searched likewise, with 5 in DFT.", "known_errors": "This kind of calculation missed its small check against measurements. In Si, r²SCAN binds neutral O 44% and neutral B 90% more strongly than measured, and neutral Au 53% more weakly, though measurements average over sites. A weaker check of sites, mostly against images of nitride alloys, passed with 9 of 10: in eight cases in GaN, AlN and diamond (four from one experiment) r²SCAN puts the solute on the observed side of the core, as its size alone would, and in GaN it picks the dislocation that gathers more Al, but not the one that gathers more Mg. Binding energies in other hosts, and the charge levels, are unchecked. In 15 repeats, a cell with 1.8 times the atoms changed r²SCAN's binding by 0.025 eV (3%) on average, and by up to 0.08 eV (20%) for a charged dopant in GaAs. In 5, a longer line changed it by 0.016 eV (1%) on average. In 29 random cases, two searches from different seeds, one twice as wide and neither with exchanges of atoms, gave main values within 0.05 eV in 25. For a vacancy and an interstitial in SiC they differed by 0.6 and 0.7 eV (19 and 66%). In 6 cases the energy at some charge differed by over 0.1 eV, so the other charges and the levels are less sure. On 67 bindings in 14 semiconductors, r²SCAN in VASP differed by 0.024 eV (2%) on average, and at most by 0.18 eV (43%), for Cu in InP. That leaves out five in which VASP ended in another spin state, and those in which it gave no value. In 58 tests of r²SCAN, PBEsol and RPBE on small cells, these settings gave forces within 0.5% of those at 600 eV with the default cores.", "doubts": ["Some of these results are doubtful; see the notes after them."], "charge": {"at_the_core": 0, "in_the_perfect_crystal": 2}, "binding_energy_eV": {"r²SCAN": 1.98, "HSE06": 1.66, "dielectric-dependent r²SCAN hybrid": 1.89}, "by_charge": {"+2": {"r²SCAN at the core": "leaves holes in a band", "r²SCAN in the perfect crystal": "a central Ge with 10 Ge at 2.60–2.93 Å, 0.0 μB"}, "0": {"r²SCAN at the core": "a central Ge with 2 Ge at 2.42–2.46 Å, 0.0 μB", "r²SCAN in the perfect crystal": "4 Ge at 1.25–2.30 Å from the defect's middle, 0.0 μB", "binding_eV": {"r²SCAN": 2.23, "HSE06": 2.15}}, "−1": {"r²SCAN at the core": "a central Ge with 2 Ge at 2.40–2.42 Å, 1.0 μB", "r²SCAN in the perfect crystal": "not calculated"}, "−2": {"r²SCAN at the core": "leaves electrons in a band", "r²SCAN in the perfect crystal": "not calculated"}}, "charge_levels": {"about": "Transitions between the charges that count, in eV above the perfect crystal's valence edge, so with no shallow, hydrogen-like ones. HSE06 has only the charges that r²SCAN makes stable in or near its gap, at the core or in the crystal. The core's are given only within the window in which the clean core stays neutral, as judged by the clean array's bands and by opening a bond to trap two carriers.", "HSE06": {"crystal's_gap": 0.77, "in_the_perfect_crystal": {"+2/0": 0.34}, "window": [0.05, 0.14], "at_the_core": "none found", "binding_eV_with_the_Fermi_level_at_the_window's_ends": [1.58, 1.76]}}, "by_place": {"about": "r²SCAN's binding at each unlike place that it relaxed, with the charge 0 there and in the perfect crystal. ", "columns": ["x from the core's middle (Å)", "y", "the clean site's volume (% over the crystal's)", "nearest atoms", "binding (eV)"], "rows": [[-0.6, -0.8, 9.9, "a central Ge with 2 Ge at 2.42–2.46 Å", 2.23], [0.6, -1.5, 13.9, "a central Ge with 2 Ge at 2.39–2.47 Å", 2.21], [-4.3, 0.1, 4.3, "a central Ge with 3 Ge at 2.35–2.92 Å"]]}, "structures_in_r²SCAN": {"about": "Of the main states. Atoms are given in Å from the middle of the defect, with z along the line, and at the core y normal to {001}. The crystal's nearest neighbours are 2.46 Å apart. An interstitial's clean site is the six nearest atoms of the clean cell.", "clean_core": {"period_ang": 4.02, "in_8.03_ang_of_line": {"rings_of_3_4_5_or_7_atoms": {"5": 4, "7": 4}, "atoms_without_their_four_usual_neighbours": {}}, "shortest_and_longest_bonds_ang": {"Ge–Ge": [2.37, 2.69]}, "least_and_greatest_bond_angle_deg": [97, 129]}, "at_the_core": {"ang_from_the_core's_middle": 1.0, "side": "away from the extra half-plane (stretched)", "clean_site's_Voronoi_volume_percent_over_the_crystal's": 9.9, "electron's_potential_energy_at_the_clean_site_over_the_far_atoms'_eV": -0.09, "nearest_atoms": "a central Ge with 2 Ge at 2.42–2.46 Å", "host_atoms_that_moved_over_0.3_bonds": 2, "moment_added_to_the_cell_muB": 0.0, "atoms": ["Ge 0.00 0.00 0.00", "Ge -2.36 -0.53 0.00", "Ge 1.09 -2.20 -0.01", "Ge -0.72 2.43 -2.00", "Ge -0.72 2.44 2.00", "Ge -2.49 0.75 -2.08", "Ge -2.49 0.75 2.08", "Ge 3.26 -0.90 -0.01", "Ge 1.80 2.42 2.00", "Ge 1.80 2.42 -2.01", "Ge -1.22 3.75 0.00", "Ge 3.41 0.59 1.99", "Ge 3.41 0.59 -2.01", "Ge 0.67 -3.63 2.01", "Ge 0.67 -3.63 -2.03", "Ge 2.31 3.73 -0.01"]}, "in_the_perfect_crystal": {"nearest_atoms": "a central Ge with 10 Ge at 2.60–2.93 Å", "host_atoms_that_moved_over_0.3_bonds": 1, "moment_added_to_the_cell_muB": 0.0, "charge_correction_eV": 0.16, "atoms": ["Ge 0.00 0.00 0.00", "Ge 0.00 2.60 0.00", "Ge 1.23 -0.88 2.12", "Ge -2.46 -0.88 0.00", "Ge 1.23 -0.88 -2.13", "Ge 1.20 1.68 2.06", "Ge -2.39 1.68 0.00", "Ge 1.20 1.68 -2.07", "Ge -1.19 -1.70 2.06", "Ge -1.19 -1.70 -2.07", "Ge 2.39 -1.70 0.00"]}}, "notes_on_the_results": {"doubts": ["In r²SCAN the clean cell would itself take up charge at that Fermi level, so the neutral line isn't the true reference there.", "Our DFT code warned of gap_may_close in HSE06 and the dielectric-dependent r²SCAN hybrid.", "So whatever happens over about 5 Å from a core may owe more to the cell than to a lone dislocation."]}, "run_times": ["r²SCAN relaxation of the host alone in the dipole's cell, with a search for lower electronic states, in our DFT code (560 atoms): 370 s on 32 vCPUs (AMD EPYC).", "a search of a defect's sites and shapes, with the learned potential PET-MAD, 2 runs (560 to 576 atoms): 414 to 459 s each on 16 vCPUs (AMD EPYC).", "r²SCAN relaxation of the defect in the dipole's cell, with a search for lower electronic states, in our DFT code, 9 runs (561 atoms): 28 to 148 s each on one H100.", "relaxations with a learned potential, and not DFT, 7 runs (561 to 577 atoms): 4 to 32 s each on one shared H100.", "HSE06 single point of the defect in the dipole's cell, with a search for lower electronic states, in our DFT code, 2 runs (561 atoms): 49 to 51 s each on one H100.", "HSE06 single point of the host alone in the dipole's cell, with a search for lower electronic states, in our DFT code (560 atoms): 45 s on one H200.", "r²SCAN relaxation of carriers that the clean core traps, in the dipole's cell, with a search for lower electronic states, in our DFT code, 2 runs (560 atoms): 383 to 656 s each on 32 vCPUs (AMD EPYC).", "dielectric-dependent r²SCAN hybrid single point of the defect in the dipole's cell, with a search for lower electronic states, in our DFT code (561 atoms): 60 s on one H100.", "dielectric-dependent r²SCAN hybrid single point of the host alone in the dipole's cell, with a search for lower electronic states, in our DFT code (560 atoms): 55 s on one H200.", "r²SCAN relaxation of the host alone in the perfect supercell, with a search for lower electronic states, in our DFT code (576 atoms): 359 s on 32 vCPUs (AMD EPYC).", "r²SCAN relaxation of the defect in the perfect supercell, with a search for lower electronic states, in our DFT code, 5 runs (577 atoms): 499 to 752 s each on 32 vCPUs (AMD EPYC, Intel Xeon).", "HSE06 single point of the defect in the perfect supercell, with a search for lower electronic states, in our DFT code (577 atoms): 49 s on one H200.", "HSE06 single point of the host alone in the perfect supercell, with a search for lower electronic states, in our DFT code (576 atoms): 46 s on one H200.", "HSE06 single point of the defect in the perfect supercell, with a search for lower electronic states, in our DFT code (577 atoms): 48 s on one H100.", "dielectric-dependent r²SCAN hybrid single point of the defect in the perfect supercell, with a search for lower electronic states, in our DFT code (577 atoms): 61 s on one H100.", "dielectric-dependent r²SCAN hybrid single point of the host alone in the perfect supercell, with a search for lower electronic states, in our DFT code (576 atoms): 62 s on one H200."]}